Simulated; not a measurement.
{"formula": "Sr2CaP4", "space_group": "Fdd2", "property": "Seebeck coefficient against doping and temperature", "of": {"carriers": "electrons"}, "method": {"name": "Boltzmann equation at a constant relaxation time, on r²SCAN's bands with spin–orbit coupling and without rVV10", "program": "The DFT code and BoltzTraP2 26.3.1", "known_error": "In our only tests with gaps over 1 eV in r²SCAN, on three oxides and TiCoSb, whose gaps reach 2.2 eV, it fell short of all 14 measured coefficients, typically by a third. Our checks add no k-points between the lines that a note describes, so a value can occasionally be off by several times what they show, above all where many bands cross near an edge, as in a supercell."}, "notes": ["Each mass is that of one parabolic band with as many electrons and the same conductivity or Seebeck coefficient. Those are of the electrons alone, and count the undoped crystal's own among them.", "The values without an axis are for grains of all orientations side by side.", "While one sign of carrier conducts, the coefficient depends on how the relaxation time changes with energy, and not on its length. The second set of values has scattering in proportion to the density of states, which in doped crystals missed measurements by more, nearly always falling short, and sometimes had the wrong sign.", "The highest power factor is sought among the dopings of 10¹⁷ to 10²¹ per cm³ that give the coefficient the carriers' own sign, and leave the Fermi level within 0.5 eV of the gap.", "Doping only moves the Fermi level in the static crystal's bands, which is crude at 10²¹ per cm³. Phonon drag and polarons are left out, and whether the crystal can be so doped or so heated isn't calculated."], "caution": "Some of these results are doubtful; see the notes after them.", "structure": {"cell": {"a": 14.197, "b": 17.255, "c": 5.632}, "sites": [["Sr", "16b", 0.0023, 0.1688, 0], ["Ca", "8a", 0, 0, 0.4885], ["P", "16b", 0.0799, 0.4991, 0.4914], ["P", "16b", 0.0958, 0.1724, 0.5006]], "relaxed_in": "r²SCAN+rVV10", "starting_structure": "a calculated one, made by putting other elements into a structure from the Materials Project or the Crystallography Open Database and relaxing it with the learned potential PET-OMat"}, "values": {"net_doping_per_cm3": [1e+18, 1e+19, 1e+20, 1e+21], "seebeck_coefficient_microvolt_per_K": {"300 K": [-508, -317, -155, -53], "600 K": [-633, -436, -248, -94], "900 K": [-610, -494, -300, -123]}, "seebeck_coefficient_with_scattering_by_density_of_states_microvolt_per_K": {"300 K": [-397, -207, -70, -24], "600 K": [-528, -332, -155, -47], "900 K": [-575, -407, -218, -74]}, "seebeck_coefficient_by_axis_microvolt_per_K": {"a": {"300 K": [-523, -340, -212, -33], "600 K": [-660, -463, -270, -81], "900 K": [-435, -502, -308, -121]}, "b": {"300 K": [-517, -325, -160, -58], "600 K": [-640, -443, -254, -97], "900 K": [-645, -498, -303, -122]}, "c": {"300 K": [-499, -307, -143, -52], "600 K": [-621, -424, -237, -94], "900 K": [-612, -487, -295, -125]}}, "conductivity_over_relaxation_time_1e18_per_ohm_m_s": {"300 K": [0.049, 0.48, 4.3, 30], "600 K": [0.038, 0.38, 3.6, 27], "900 K": [0.037, 0.31, 3.0, 24]}, "conductivity_over_relaxation_time_by_axis_1e18_per_ohm_m_s": {"a": {"300 K": [0.0089, 0.086, 0.85, 8.8], "600 K": [0.0089, 0.089, 0.89, 7.5], "900 K": [0.011, 0.08, 0.79, 6.6]}, "b": {"300 K": [0.064, 0.63, 5.9, 44], "600 K": [0.052, 0.52, 5.0, 41], "900 K": [0.052, 0.44, 4.3, 36]}, "c": {"300 K": [0.075, 0.73, 6.2, 36], "600 K": [0.052, 0.52, 4.8, 34], "900 K": [0.049, 0.41, 3.9, 31]}}, "undoped_seebeck_coefficient_microvolt_per_K": {"600 K": -502, "900 K": -352}, "undoped_seebeck_coefficient_with_scattering_by_density_of_states_microvolt_per_K": {"600 K": -846, "900 K": -555}, "undoped_seebeck_coefficient_by_axis_microvolt_per_K": {"a": {"600 K": 219, "900 K": 181}, "b": {"600 K": -695, "900 K": -512}, "c": {"600 K": -541, "900 K": -385}}, "undoped_conductivity_over_relaxation_time_1e18_per_ohm_m_s": {"600 K": 0.00029, "900 K": 0.018}, "undoped_conductivity_over_relaxation_time_by_axis_1e18_per_ohm_m_s": {"a": {"600 K": 0.00012, "900 K": 0.008}, "b": {"600 K": 0.00036, "900 K": 0.022}, "c": {"600 K": 0.00039, "900 K": 0.022}}, "undoped_carriers_of_each_sign_per_cm3": {"600 K": 5700000000000000.0, "900 K": 4.2e+17}, "fermi_level_above_the_conduction_band_bottom_eV": {"300 K": [-0.08, -0.01, 0.06, 0.22], "600 K": [-0.23, -0.11, 0.01, 0.2], "900 K": [-0.41, -0.24, -0.06, 0.17]}, "conductivity_mass_in_electron_masses": {"300 K": [0.57, 0.58, 0.66, 0.95], "600 K": [0.74, 0.75, 0.79, 1.0], "900 K": [0.91, 0.91, 0.94, 1.2]}, "seebeck_mass_in_electron_masses": {"300 K": [1.1, 1.2, 1.4, 1.8], "600 K": [1.5, 1.5, 1.5, 1.7], "900 K": [1.6, 1.6, 1.6, 1.6]}, "highest_power_factor_over_relaxation_time_1e10_W_per_m_K2_s": {"300 K": 11, "600 K": 29, "900 K": 41}, "doping_at_that_power_factor_per_cm3": {"300 K": 2e+20, "600 K": 4e+20, "900 K": 5e+20}, "seebeck_coefficient_at_that_power_factor_microvolt_per_K": {"300 K": -111, "600 K": -148, "900 K": -168}, "gap_of_these_bands_eV": 1.1}, "ground_state": {"method": "r²SCAN+rVV10", "program": "dft", "energy_above_hull_meV_per_atom": 14, "magnetic_order": "none"}, "notes_on_the_results": {"notes": ["The undoped crystal's own electrons and holes change the coefficient by 10 μV/K or more up to 10¹⁸ per cm³ at 900 K, and the second set's often at heavier doping and lower temperature too. Those values hang on the gap, and on giving electrons and holes the same relaxation time. r²SCAN usually makes a gap too narrow. HSE06 gives these bands a gap of 1.50 eV.", "The bands have a gap of 1.10 eV, against a gap of 1.10 eV without spin–orbit coupling.", "Within 0.3 eV of their bottom, the conduction bands have minima at Γ (one valley), at the zone-boundary point k = (1, 0, 0) (one valley, 0.07 eV higher) and at Γ (one valley, 0.09 eV higher). Here k is in the reciprocal axes of the conventional cell. Valleys with a barrier of under 15 meV between them count as one. Where two bands cross, the interpolation can make the crossing look like a valley.", "The sums count the calculated bands' states within 1.2 eV of the band edges, with BoltzTraP2's limit on the Fermi function's argument (fd._FD_XMAX) set to 60. For the second set, our script finds the mean squared velocity at each energy in bins of 0.005 meV, on up to eight randomly shifted k-meshes.", "BoltzTraP2 interpolated the bands from 843 k-points that symmetry leaves distinct, and misses further points near the edges by about 1 meV. The crystal's lattice planes lie up to 8.6 Å apart, so each k-point near a band edge was put on a line of 16 across the zone, at right angles to those planes. As a check, the sums were repeated with lines of half as many, and with a Fourier series that is smoother from one line to the next, each time with other random shifts. That changes the given tables of Seebeck coefficients and conductivities by 3% or less, with a coefficient's size taken as at least 86 μV/K and at most 500.", "The undoped values hang on the gap, and the coefficient above all on the assumption that electrons and holes have the same relaxation time. At 600 K they hold only for a perfect crystal, since a real one's defects can outnumber so few carriers. At 300 K so few carriers cross the gap that they aren't given.", "The remaining notes are on the crystal's structure and ground state.", "At its size, the gap in r²SCAN+rVV10 is typically 20 to 40% too narrow, by our tests, and can be under half the real one."]}, "run_times": {"this_property": ["r²SCAN single point, 2 runs (14 atoms): 10 s (24 k-points) and 30 s (160 k-points) on 4 vCPUs (AMD EPYC).", "r²SCAN single point with band energies (14 atoms, 24 k-points, bands at 45 k-points): 11 s on 16 vCPUs (AMD EPYC).", "r²SCAN single point with band energies (14 atoms, 24 k-points, bands at 11 k-points): 19 s on 4 vCPUs (AMD EPYC).", "r²SCAN+SOC single point with band energies, 3 runs (14 atoms, 24 k-points): from 24 s (bands at 37 k-points) to 2.2 min (bands at 190 k-points) on 16 vCPUs (Intel Xeon), summing to 3.6 min.", "r²SCAN+SOC single point with band energies, 3 runs (14 atoms, 24 k-points): from 2.1 min (bands at 188 k-points) to 3.0 min (bands at 187 k-points) on 16 vCPUs (Intel Xeon), summing to 7.2 min.", "BoltzTraP2, band interpolation and Boltzmann transport, 3 runs (14 atoms, 20 bands): from 29 s (631 irreducible k-points) to 40 s (843 irreducible k-points) on 4 vCPUs (AMD EPYC), summing to 1.7 min.", "BoltzTraP2, band interpolation and search for valleys (14 atoms, 20 bands, 287 irreducible k-points): 3 s on 4 vCPUs (Intel Xeon).", "Together these used 3.1 vCPU-hours."]}}